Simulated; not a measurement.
{"formula": "Pd7AgAu4", "space_group": "P-1", "property": "plasma frequency and Fermi velocity", "method": {"name": "r²SCAN", "program": "The DFT code and BoltzTraP2 26.3.1", "known_error": "In our tests on 28 metals, its plasma frequencies missed the measured ones by 13% in the median and were mostly too high, most of all in the magnets Fe and FeSn, at 1.7 and 2.6 times the measured."}, "notes": ["The sums over the Fermi surface are at 300 K, without spin–orbit coupling. The plasma frequency is Drude's, unscreened. All electrons are taken to have one mean free path λ, which isn't calculated. Correlations that make electrons heavier are left out.", "These are the figures of the magnetic order that is given, and can change much with that order."], "caution": "Some of these results are doubtful; see the notes after them.", "structure": {"cell": {"a": 4.907, "b": 5.627, "c": 7.462, "alpha": 100.71, "beta": 108.67, "gamma": 90.16}, "sites": [["Pd", "1a", 0, 0, 0], ["Pd", "2i", 0.1684, 0.4168, 0.6681], ["Pd", "2i", 0.3325, 0.8328, 0.3313], ["Pd", "2i", 0.4996, 0.7502, 0.0013], ["Ag", "1c", 0, 0.5, 0], ["Au", "2i", 0.169, 0.9196, 0.6694], ["Au", "2i", 0.3325, 0.3338, 0.3318]], "relaxed_in": "r²SCAN", "starting_structure": "a calculated one from the Alexandria database"}, "values": {"plasma_frequency_eV": 4.0, "rms_fermi_velocity_1e5_m_per_s": 3.31, "resistivity_times_mean_free_path_1e-16_ohm_m2": 13.5, "lowest_plasma_frequency_eV": 3.47, "highest_plasma_frequency_eV": 4.53, "resistivity_times_mean_free_path_along_best_axis_1e-16_ohm_m2": 11.6, "resistivity_times_mean_free_path_along_worst_axis_1e-16_ohm_m2": 17.2, "spin_polarisation_of_current_percent": 13}, "ground_state": {"method": "r²SCAN", "program": "dft", "energy_above_hull_meV_per_atom": 10, "magnetic_order": "ferromagnetic", "kind_of_order_is_decided_in_this_method": false}, "notes_on_the_results": {"notes": ["The plasma frequency is 4.53 eV at 11° from [111], 3.94 at 10° from [1−11] and 3.47 at 13° from a, with a root mean square of 4.00.", "The resistivity times λ is 11.6 × 10⁻¹⁶ Ω m² at 9° from [111], 12.9 at 11° from [1−11] and 17.2 at 14° from a, with a harmonic mean of 13.5.", "The mean plasma frequency is 3.01 eV for the majority spin and 2.63 eV for the minority spin, which add in squares. In these sums the two spins have 0.36 and 0.53 states per eV and atom, with root-mean-square velocities of 3.92 and 2.83 × 10⁵ m/s. With one relaxation time, the current's spin polarisation is 13%, in favour of the majority spin.", "These figures aren't quite converged: between the two densest k-meshes that were used, the lowest, the middle and the highest plasma frequency differ by 0.18, 0.10 and 0.17 eV, and their root mean square by 4%.", "A check of the slopes at some points suggests that the interpolation makes the plasma frequency about 4% too low.", "The remaining notes are on the crystal's structure and ground state.", "DFT often gives a metal weak moments that the real one lacks, so this one's may not be real.", "The moments vanish in a run with spin–orbit coupling, so the magnetic order that is given may exist only without it."]}, "run_times": {"this_property": ["r²SCAN single point with band energies, 63 runs (12 atoms, 480 k-points, spin-polarised): from 42 s (bands at 342 k-points) to 3.0 min (bands at 320 k-points) on 16 vCPUs, summing to 87 min.", "BoltzTraP2, band interpolation and Boltzmann transport, 3 runs (12 atoms): from 14 s (29 bands, 196 irreducible k-points) to 32 s (29 bands, 1,410 irreducible k-points) on 4 vCPUs (AMD EPYC), summing to 64 s.", "BoltzTraP2, band interpolation and Boltzmann transport, 2 runs (12 atoms, 29 bands): 74 s (4,228 irreducible k-points) and 10 min (13,026 irreducible k-points) on 32 vCPUs.", "Together these used 29 vCPU-hours."]}}